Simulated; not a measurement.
{"formula": "Ag6SiO4(SeO4)", "space_group": "I4_1/amd", "property": "point defect", "of": {"defect": "B on Si's site"}, "method": {"name": "r²SCAN supercell at one k-point, searched from several starting structures in PBEsol, corrected for its size, and set against HSE06's band edges", "program": "VASP 6.6.1, with our DFT code for the band edges and the permittivity, and pydefect 0.10.1 for the correction", "known_error": "Twenty-four acceptors' levels were 0.26 eV from measured ones on average, and mostly too deep; formation energies were 0.5 eV off for Schottky and Frenkel pairs, nearly all in halides, and a like calculation of neutral oxygen vacancies was 0.8 eV off; those tests had no host whose gap r²SCAN closes."}, "notes": ["Charges from +1 to −1 were calculated, in a supercell of 64 atoms whose images lie 9.9 Å apart. There, at one mean-value k-point, away from Γ, VASP relaxed eight defect structures with PBEsol, and then, with r²SCAN, the best at each charge that the defect held. A relaxation stops, often at its first step in the second functional, once it is predicted to gain under 4 meV more in the first or 8 meV in the second, and that gain is counted. One that runs out of steps may have up to 50 meV left. The size correction (after Kumagai and Oba) uses a static permittivity of 8.2 to 9.0 by axis, from our DFT code's perturbation theory with r²SCAN. That functional gives this crystal next to no gap, so the permittivity is a rough one, from a coarse k-mesh that avoids the points of high symmetry.", "The remaining notes are on the crystal's structure and ground state.", "r²SCAN puts Cu's and Ag's filled d levels too high, so such a compound's gap is typically 0.8 to 1.5 eV too narrow, and can close."], "caution": "Some of these results are doubtful; see the notes after them.", "structure": {"origin_choice": 2, "cell": {"a": 7.024, "c": 18.122}, "sites": [["Ag", "8e", 0, 0.25, 0.111], ["Ag", "16f", 0.2022, 0, 0], ["Si", "4a", 0, 0.75, 0.125], ["Se", "4b", 0, 0.25, 0.375], ["O", "16h", 0, 0.057, 0.4268], ["O", "16h", 0, 0.0577, 0.8231]], "relaxed_in": "r²SCAN", "starting_structure": "a guess, made by putting other elements into another crystal's structure, and relaxing or resizing it with learned potentials"}, "values": {"host_band_gap_eV": 0.81, "stable_charges": null, "transition_levels": null, "formation_energy_with_fermi_level_at_valence_band_top_eV": {"0": null, "-1": 1.32}, "formation_energy_with_fermi_level_in_mid_gap_eV": null, "growth_for_these_energies": {"chemical_potentials_from_elements_at_0_K_eV": {"B": -5.79, "Si": -8.12}, "in_equilibrium_with": ["solid Ag₃O from the Materials Project", "solid SiO₂ from the Materials Project", "solid Ag₃B₅O₉ from the Materials Project", "solid Ag₂SeO₃ from the Materials Project"]}, "unpaired_electrons": {"0": 1}}, "ground_state": {"method": "r²SCAN", "program": "our DFT code", "energy_above_hull_meV_per_atom": 0, "magnetic_order": "none"}, "notes_on_the_results": {"notes": ["Aligned by the mean electrostatic potential, HSE06's valence-band top lies 0.68 eV below r²SCAN's, and its conduction-band bottom 0.12 eV above r²SCAN's, whose gap is 0.01 eV with the supercell's settings. Since its bands meet or nearly do, r²SCAN's edges needn't be the same states as HSE06's, so whatever rests on them is rough. Unless it is said below, a deep level stays put while those edges move, so its depth changes by that edge's shift.", "The defect came out neutral at every Fermi level, but that isn't settled, and it may well have a level in the gap. It isn't known whether the defect can turn negative.", "At a charge of 0, with one unpaired electron, it has 4 O at 1.49 Å, where Si had 4 O at 1.65 Å.", "By these energies the crystal can't form from O₂ at 1000 K and 1 bar (−1.10 eV for O), so the growth that needs the least of that gas is taken, whether or not it is the best.", "Not every starting structure settled in the search for a distortion that traps a hole at a charge of −1, so a lower state at a charge of 0 may have been missed.", "This method gives each carrier all of its band edge's move from r²SCAN to HSE06, or none of it, though a carrier may really take a part. Carriers that several atoms near the defect share are given none, which may leave the calculated state too low at a charge of 0. Carriers in a wide orbital are given all of it, which raises the calculated state by 1.4 eV at a charge of +1, and may be too much. So the energy at a charge of +1 or 0 turns on that, and isn't settled. That leaves the list of stable charges and the formation energy in mid-gap unsettled.", "These numbers aren't settled, and are only for information. The only charge that came out stable is 0. With the Fermi level at the valence-band top, the formation energy came out at 1.42 eV at a charge of +1 and 0.42 eV at 0. In mid-gap the formation energy came out at 0.42 eV.", "By a count of its electrons this B is a single acceptor, with a closed shell at a charge of −1. That misses being stable by no more than this method can err, so it may well be stable. In our runs such a defect very seldom keeps an odd electron at every Fermi level, so another stable charge and its level may well have been missed. Only the nearest neighbours are listed, so longer bonds may be left out."]}, "run_times": {"this_property": ["Our DFT code, r²SCAN single point (32 atoms, 32 k-points): 19 s on 4 vCPUs (AMD EPYC).", "Our DFT code, HSE06 single point, 2 runs (32 atoms, 32 k-points): 2.8 to 3.0 min each on 16 vCPUs (AMD EPYC).", "Our DFT code, HSE06 single point with band energies (32 atoms, 32 k-points, bands at 3 k-points): 2.7 min on 32 vCPUs (AMD EPYC).", "Our DFT code, r²SCAN single point with band energies (32 atoms, 75 k-points, bands at 4 k-points): 11 s on 16 vCPUs (AMD EPYC).", "Our DFT code, r²SCAN DFPT permittivity and Born charges with their ground state (32 atoms, 3×3×3 k-mesh): 12 min on 16 vCPUs (AMD EPYC).", "Our DFT code, r²SCAN DFPT Γ-point phonons with their ground state (32 atoms, 3×3×3 k-mesh): 43 min on 16 vCPUs (AMD EPYC).", "pydefect, finite-size charge corrections, 8 runs: 2 to 3 s each on 4 vCPUs (AMD EPYC), summing to 19 s.", "Its runs, timed or not, include those on the perfect crystal, and any on an element, but not those behind its hull of competing phases."]}}